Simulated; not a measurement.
{"formula": "MgSb2S4", "space_group": "C2/m", "property": "large polarons", "method": {"name": "r²SCAN+rVV10, by Fröhlich's model and Feynman's solution of it, from the band masses, the Born charges and the vibrations at Γ, with the response to a field in r²SCAN", "program": "dft", "known_error": "In our tests on six simple semiconductors and halides, the electrons' coupling lay within 20% of the value that follows from measurements in five (listed by Devreese, arXiv:cond-mat/0004497) and was half of it in CuCl (whose measured phonon we took from memory), and holes, edges of d or f bands and compounds of Pb, Bi or Po weren't tested."}, "notes": ["Spin–orbit coupling is left out. Where an edge is made of the levels of Sb, other than s levels, it can change that carrier's mass severalfold, and the other values change with the mass.", "Masses are in electron masses, at the polar phonons' energy from each band edge, and α is the Fröhlich coupling. The model leaves out short-range forces, which can trap a carrier whatever its α.", "Here k is in the reciprocal vectors of the cell that is given.", "The remaining notes are on the crystal's structure and ground state.", "The gap in r²SCAN+rVV10 is typically 20 to 30% too narrow, by our tests."], "caution": "Some of these results are doubtful; see the notes after them.", "values": {"electron_frohlich_coupling": 1.22, "electron_polaron_binding_meV": 40, "electron_polaron_mass_m_e": 0.46, "hole_frohlich_coupling": 1.93, "hole_polaron_binding_meV": 65, "hole_polaron_mass_m_e": 1.4, "mean_longitudinal_polar_phonon_meV": 32}, "structure": {"cell": {"a": 12.53, "b": 3.787, "c": 8.035, "beta": 108.56}, "sites": [["Mg", "2a", 0, 0, 0], ["Sb", "4i", 0.2471, 0, 0.7596], ["S", "4i", 0.1374, 0, 0.3163], ["S", "4i", 0.377, 0, 0.0636]], "relaxed_in": "r²SCAN+rVV10", "starting_structure": "a guess, made by putting other elements into another crystal's structure, and relaxing or resizing it with learned potentials"}, "ground_state": {"method": "r²SCAN+rVV10", "program": "dft", "energy_above_hull_meV_per_atom": 9, "magnetic_order": "none"}, "notes_on_the_results": {"notes": ["ε∞ is 6.54 and ε₀ is 17.4, and 1/ε∞ − 1/ε₀, as a mean over directions, is 0.0919. The longitudinal polar modes that screen most lie between 16 and 44 meV.", "Electrons, at the zone-boundary point k = (1, 0, 0): the conductivity mass is 0.36, and α uses ⟨√m⟩² = 0.40. Summed over the polar modes, α is 1.22, and with a mean phonon of 32 meV the length √(ħ/2mω) is 17.3 Å. The polaron is bound by 39.7 meV, and its mass is 0.46. With the band's anisotropy, the coupling is taken to add to the polaron's mass as α = 1.39 would in a round band. By direction and band, the masses run from about 0.20 to 0.86 or more, so one mass stands for them only roughly.", "Holes, at the zone-boundary point k = (0, 0, 0.5): the conductivity mass is 0.89, and α uses ⟨√m⟩² = 1.0. Summed over the polar modes, α is 1.93, and with a mean phonon of 33 meV the length √(ħ/2mω) is 10.8 Å. The polaron is bound by 64.5 meV, and its mass is 1.4. With the band's anisotropy, the coupling is taken to add to the polaron's mass as α = 2.27 would in a round band. By direction and band, the masses run from about 0.45 to 1.9 or more, so one mass stands for them only roughly.", "With so narrow a calculated gap, ε∞ and a light band's mass can be far off, and the polarons' values with them."]}, "run_times": {"this_property": ["r²SCAN+rVV10 finite-difference Γ-point phonons with their ground state (7 atoms, 108 k-points): 32 s on 16 vCPUs (AMD EPYC).", "r²SCAN DFPT permittivity and Born charges with their ground state (7 atoms, 108 k-points, further k-points of its own for the field's response): 15 s on 16 vCPUs (AMD EPYC).", "r²SCAN+rVV10 single point with band energies, 2 runs (7 atoms, 60 k-points, bands at 105 k-points): 4 to 6 s each on 16 vCPUs (AMD EPYC).", "Together these used 15 vCPU-minutes."]}}